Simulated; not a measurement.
{"formula": "KTlB2Br8", "space_group": "R-3", "property": "relaxed structure and formation energy", "method": {"name": "r²SCAN+rVV10", "program": "our DFT code"}, "notes": ["A learned potential took the relaxation's first steps, and DFT finished it. No distortion of lower symmetry was looked for, except any that an order of spins or orbitals brings, so the crystal may be unstable against one.", "The values with spin–orbit coupling rest on a further run, with no atom moved. All the others leave it out. In our tests on six compounds, our DFT code and VASP differed by 0.01 eV per atom on average in the coupling's effect on the formation energy.", "The hull is built from a list of measured and predicted phases of these elements, in the same method. Most of those were relaxed by a learned potential and then loosely by DFT, which in a few left the potential's cell as it was.", "Without spin–orbit coupling, which lowers free atoms of Tl, Pb, Bi and Po, the cohesive energy is too high.", "A label such as Br1 counts that element's sites, in the structure's order.", "Our list of phases has no other structure of this formula, so none was compared.", "Without spin–orbit coupling, the gap in r²SCAN+rVV10 of a halide of Tl or Pb is typically about 10% too narrow.", "With spin–orbit coupling a gap in r²SCAN+rVV10 is usually too narrow, so it needn't be nearer the real one than the gap without."], "structure": {"cell": {"a": 6.601, "c": 28.169}, "sites": [["K", "3a", 0, 0, 0], ["Tl", "3b", 0, 0, 0.5], ["B", "6c", 0, 0, 0.2404], ["Br", "6c", 0, 0, 0.1692], ["Br", "18f", 0.0169, 0.4165, 0.9317]], "relaxed_in": "r²SCAN+rVV10", "before_relaxation": {"source": "a calculated one from the Alexandria database", "space_group": "R-3", "cell": {"a": 6.822, "c": 29.637}, "sites": [["K", "3a", 0, 0, 0], ["Tl", "3b", 0, 0, 0.5], ["B", "6c", 0, 0, 0.2417], ["Br", "6c", 0, 0, 0.1736], ["Br", "18f", 0.0235, 0.4253, 0.9314]]}}, "values": {"formation_energy_eV_per_atom": -0.878, "energy_above_hull_meV_per_atom": 6, "cohesive_energy_eV_per_atom": 3.19, "band_gap_eV": 4.89, "gap_is_direct": false, "least_direct_gap_eV": 4.91, "density_g_per_cm3": 4.24, "volume_Å3_per_atom": 29.53, "magnetic_order": "none", "formation_energy_with_spin_orbit_eV_per_atom": -0.859, "band_gap_with_spin_orbit_eV": 4.19, "least_direct_gap_with_spin_orbit_eV": 4.24, "dimensions_of_bonding": 3, "is_polar": false, "nearest_neighbours_Å": {"B–Br": 2.0, "K–Br": 3.31, "Tl–Br": 3.47}, "neighbours": {"K": "6 Br at 3.31 Å [KBr₆ octahedron]", "Tl": "12 Br (6 at 3.47 and 6 at 3.81 Å) [TlBr₁₂ cuboctahedron]", "B": "4 Br (1 at 2.00 and 3 at 2.03 Å)", "Br1": "1 B at 2.00 Å and 3 Tl at 3.81 Å", "Br2": "1 B at 2.03 Å, 1 K at 3.31 Å and 1 Tl at 3.47 Å"}, "lowest_mixture_of_other_formulas": [{"formula": "KBBr4", "space_group": "R3c", "share_of_atoms": 0.5, "formation_energy_eV_per_atom": -1.06, "structure_is_by_analogy": true}, {"formula": "TlBBr4", "space_group": "P2_1/c", "share_of_atoms": 0.5, "formation_energy_eV_per_atom": -0.708, "structure_is_by_analogy": true}], "energy_above_that_mixture_meV_per_atom": 6}, "notes_on_the_results": {"notes": ["Through its 12 Br, Tl shares edges with 6 Tl and 6 B. Through its 4 Br, B shares edges with 3 Tl. That count leaves out K.", "The formation energy is relative to bcc K, hcp Tl, α-rhombohedral B and solid Br₂.", "The relaxed crystal is itself among the listed phases, one from Alexandria.", "No moments survive from a start with parallel spins.", "The band gap is indirect, from Γ to a point near k = (0, 0, 0.75). At their nearest, the two edges' k-points lie 0.17 Å⁻¹ apart. The least direct gap lies at a point near k = (0, 0, 0.5). Here k is in the reciprocal axes of the conventional cell."], "on_the_method": {"known_error": "On compounds with a large volume per atom in our tests, it missed measured formation enthalpies by 0.06 eV per atom and volumes by 1.7% on average. Its competing phases and elements may have used any of our builds. Put on one zero, their energies agreed within 0.13 meV per atom in nine of ten, but about one magnetic run in fifty ended in another state."}}, "run_times": {"relaxation_and_ground_state": ["The learned potential PET-MAD, first guess at the structure, which DFT may not use (12 atoms): 9 s on 4 vCPUs (AMD EPYC).", "Our DFT code, r²SCAN+rVV10 single point, 2 runs (12 atoms): 13 s (32 k-points, spin-polarised) and 13 s (25 k-points) on 4 vCPUs (Intel Xeon).", "Our DFT code, r²SCAN+rVV10 relaxation, 2 runs (12 atoms): 8 s (32 k-points, 7 steps) and 14 s (108 k-points, 2 steps) on 16 vCPUs (Intel Xeon).", "Our DFT code, r²SCAN+rVV10 single point with band energies (12 atoms, 32 k-points, bands at 51 k-points): 6 s on 16 vCPUs (Intel Xeon).", "Our DFT code, r²SCAN+rVV10 single point with band energies (12 atoms, 32 k-points, bands at 26 k-points): 16 s on 4 vCPUs (Intel Xeon).", "Our DFT code, r²SCAN+rVV10+SOC single point with band energies, 2 runs (12 atoms, 25 k-points): 5 s (bands at 10 k-points) and 10 s (with a search for the band edges over many further k-points) on 16 vCPUs.", "Together these used 15 vCPU-minutes."]}}